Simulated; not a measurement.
{"formula": "Ti2GeSi3", "space_group": "C222_1", "property": "surface energy and work function", "of": {"face": "(0 0 1)", "terminations": ["TiSi2, with TiGeSi at 2.15 Å beneath it as cut", "TiGeSi, with TiSi2 at 2.14 Å beneath it as cut"]}, "method": {"name": "r²SCAN on a slab", "program": "dft", "known_error": "In our r²SCAN tests, work functions were 0.2 eV too low on average and up to 0.7 (37 faces of 16 crystals), and five elements' mean surface energies within 21% of measurement; compounds' are untested."}, "notes": ["The surface stress is rough: in our test on one face of a metal, it went from 0.8 to 1.9 N/m with the mesh and the thickness.", "The cut breaks 14.9 Ti–Si (2.56 to 2.57 Å), 9.9 Ti–Ti (3.22 to 3.24 Å), 5.0 Ge–Si (2.59 Å), 5.0 Si–Si (2.51 Å) and 5.0 Ti–Ge (2.57 Å) bonds per nm², for the two new faces together.", "The slab's two sides differ, so its energy and stress are their means, and any pair of numbers is in the order of the terminations.", "The slab is bare and stoichiometric. A learned potential (PET-OMat) chose its cut and starting positions, from which r²SCAN relaxed it, with its middle held. A reconstruction may have been missed, and no other thickness was tried."], "values": {"mean_surface_energy_J_per_m2": 1.93, "work_function_eV": [3.71, 3.7], "mean_tensile_surface_stress_averaged_over_directions_N_per_m": 2.8, "outer_atoms_move_out_from_slab_middle_A": [{"Si": 0.01, "Ti": -0.01}, {"Ti": -0.05, "Ge": 0.11, "Si": -0.05}]}, "structure": {"cell": {"a": 4.843, "b": 8.335, "c": 8.581}, "sites": [["Ti", "4a", 0.2472, 0, 0], ["Ti", "4b", 0, 0.751, 0.25], ["Ge", "4b", 0, 0.4146, 0.25], ["Si", "4b", 0, 0.0873, 0.25], ["Si", "8c", 0.244, 0.1638, 0.4968]], "relaxed_in": "r²SCAN", "starting_structure": "an ordered model of a disordered alloy, made by putting other elements into a structure from the Materials Project or the Crystallography Open Database and relaxing it with the learned potential PET-OMat", "slab": {"atoms": 24, "thickness_A": 17.2, "surface_cell": {"a": 4.82, "b": 4.82, "gamma": 119.7}}}, "ground_state": {"method": "r²SCAN", "program": "dft", "energy_above_hull_meV_per_atom": 65, "magnetic_order": "none"}, "run_times": {"this_property": ["The learned potential PET-OMat, first guess at the structure, which DFT may not use (12 atoms): 8 s on 4 vCPUs (Intel Xeon).", "The learned potential PET-OMat, screening and relaxations of candidate slabs, 4 runs (at most 112 atoms): from 37 s (1 face) to 4.9 min (16 faces) on 16 vCPUs, summing to 7.7 min.", "r²SCAN relaxation in a fixed cell, 4 runs (cell with vacuum, 6 steps): from 50 s (36 atoms, 40 k-points) to 92 s (60 atoms, 25 k-points) on 16 vCPUs (AMD EPYC), summing to 4.7 min.", "r²SCAN single point, 7 runs: from 21 s (12 atoms, 1,152 k-points) to 2.9 min (60 atoms, 49 k-points, cell with vacuum) on 16 vCPUs, summing to 7.8 min.", "Together these used 5.4 vCPU-hours.", "These runs were for 4 cuts of its faces together."]}}